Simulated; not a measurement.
{"formula": "Cs3Nb2I9", "space_group": "P6_3/mmc", "property": "band gap", "method": {"name": "HSE06, without phonons or spin–orbit coupling", "program": "dft", "known_error": "In our one test on a magnet of a 4d or 5d metal HSE06's gap was about 2 eV wider than the measured one, and in 44 magnetic insulators of 3d metals it missed by 0.7 eV on average."}, "notes": ["Whether the gap is direct is judged in the zone of the magnetic cell, which is twice as large as the crystal's primitive cell and folds its bands.", "Spin–orbit coupling, which is left out, may narrow this gap.", "In our tests on 207 iodides, it took 0.2 eV off the gap in the median, and up to 0.5.", "An atomic sphere holds only a third to three quarters of a 4d or 5d ion's spin.", "The remaining notes are on the crystal's structure and ground state.", "r²SCAN+rVV10 can choose the wrong magnetic order, or give one to a crystal that really has none."], "caution": "Some of these results are doubtful; see the notes after them.", "values": {"band_gap_eV": 1.39, "gap_type": "indirect", "least_direct_gap_eV": 1.45, "band_gap_with_spin_orbit_eV": null, "sizes_of_the_largest_moments_within_atomic_spheres_μB": {"Nb": 0.66}}, "structure": {"cell": {"a": 8.249, "c": 19.347}, "sites": [["Cs", "2b", 0, 0, 0.25], ["Cs", "4f", "1/3", "2/3", 0.0713], ["Nb", "4f", "1/3", "2/3", 0.6784], ["I", "6h", 0.492, 0.984, 0.25], ["I", "12k", 0.1716, 0.3432, 0.5919]], "relaxed_in": "r²SCAN+rVV10", "starting_structure": "a calculated one from the Materials Project"}, "ground_state": {"method": "r²SCAN+rVV10", "program": "dft", "energy_above_hull_meV_per_atom": 0, "band_gap_eV": 0.59, "band_gap_with_spin_orbit_eV": 0.53, "magnetic_order": "antiferromagnetic"}, "notes_on_the_results": {"notes": ["HSE06's state is the lower of two that were found with the d or f orbitals filled differently, by 5 meV per atom.", "HSE06 with spin–orbit coupling isn't set up here for magnets. The change that the coupling makes in r²SCAN+rVV10 would leave a gap of 1.33 eV, but what it does to this partly filled shell there needn't hold in HSE06."]}, "run_times": {"this_property": ["HSE06 single point with band energies, 2 runs (56 atoms, 2 k-points, bands at 3 k-points, spin-polarised): 4.3 to 6.9 min each on 32 vCPUs (AMD EPYC).", "PBEsol+U single point, 3 runs (56 atoms, 2 k-points, spin-polarised): 53 s to 6.2 min each on 16 vCPUs (AMD EPYC), summing to 8.1 min.", "PBEsol+U search for the lowest filling of the orbitals (56 atoms, 2 k-points, spin-polarised, light settings): 37 min on 16 vCPUs (AMD EPYC).", "PBEsol+U single point (56 atoms, 2 k-points, spin-polarised): 60 s on 4 vCPUs (AMD EPYC).", "Together these used 18 vCPU-hours."]}}